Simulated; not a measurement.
{"formula": "InIrO4", "space_group": "P2_1/c", "property": "magnetic moments under pressure", "method": {"name": "r²SCAN, from cells of slightly less and more volume with the shape and atoms relaxed, at 0 K", "program": "dft", "known_error": "In our tests of r²SCAN on three strongly magnetic metals, the net moment's fall with pressure was within 12% of the measured one in two of them, but three times too small in YFe₂, and in 29 crystals whose d ln m/d ln V was 1 or more, another meta-GGA found no magnetic order in half, and typically differed by a factor of two in the rest."}, "notes": ["The values leave out spin–orbit coupling.", "The remaining notes are on the crystal's structure and ground state.", "Without a U, r²SCAN can turn an insulating oxide or halide with moments into a metal.", "The magnetic orders were compared without spin–orbit coupling, which is strong on Ir, and can change which is lowest.", "r²SCAN can give a metal moments that are too large, or that the real one lacks, and can choose the wrong order."], "caution": "The crystal's structure or ground state is in some doubt; see the notes after the results.", "structure": {"cell": {"a": 5.741, "b": 4.683, "c": 5.545, "beta": 108.92}, "sites": [["In", "2a", 0, 0, 0], ["Ir", "2d", 0.5, 0, 0.5], ["O", "4e", 0.1693, 0.1601, 0.3713], ["O", "4e", 0.3709, 0.7104, 0.6739]], "relaxed_in": "r²SCAN", "starting_structure": "a calculated one from the Open Quantum Materials Database"}, "values": {"log_moment_slope_with_log_volume": 1.39, "hydrostatic_bulk_modulus_GPa": 199}, "ground_state": {"method": "r²SCAN", "program": "dft", "energy_above_hull_meV_per_atom": 24, "magnetic_order": "antiferromagnetic"}, "notes_on_the_results": {"notes": ["With 2% less and more volume (steps of 0.02 in ln V), and the shape and atoms relaxed, in the same magnetic order, the pressure changes by +4.15 and −3.82 GPa, which is a bulk modulus of 199 GPa. Each 1% of volume changes a by 0.49%, b by 0.28% and c by 0.35%, and the angles too.", "The integral of the spin density's size, which is 0.21 μB per atom, changes by −2.82% when squeezed and by +2.76% when stretched, so d ln m/d ln V is 1.39.", "The remaining notes are on the crystal's structure and ground state.", "By the formula's charges, its Ir has four 5d electrons, and in an octahedron spin–orbit coupling usually leaves such an ion with no moment (J = 0). So the real crystal may well have no moments on Ir, and no order of them. In our tests K₂OsBr₆ and Ba₂YIrO₆ kept their moments even with the coupling, though both are really non-magnetic (Warzanowski et al., doi:10.1103/PhysRevB.108.125120, 2023; and Hammerath et al., arXiv:1707.06027, 2017)."]}, "run_times": {"this_property": ["r²SCAN relaxation in a fixed cell, 9 runs (24 atoms, 324 k-points, spin-polarised): from 34 s (2 steps) to 59 s (3 steps) on 16 vCPUs (AMD EPYC), summing to 7.3 min."]}}